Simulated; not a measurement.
{"title": "C₃H₈(g) → CH(CH₃)₂* + H*, at two bonded surface atoms (bare In and bare N) on InN(11-20)", "sort": "dissociative adsorption", "process": "epitaxy on InN from the vapour, or its doping, pretreatment or contamination", "equation": "C₃H₈(g) → CH(CH₃)₂* + H*", "surface": "InN(11-20): the unreconstructed a-plane. It is clean. The site is two bonded surface atoms (In and N), which are bare. In the equation, * marks a group on the surface.", "molecules": ["propane"], "series": [{"series": "dissociative adsorption, as the crystal changes (reaction: C₃H₈(g) → CH(CH₃)₂* + H*; face: (11-20); cover of the other sites: none; site: two bonded surface atoms)", "what_changes": "the crystal", "here": "InN, at two bonded surface atoms (bare In and bare N)"}, {"series": "dissociative adsorption, as the reaction changes (crystal: InN; face: (11-20); cover of the other sites: none; at two bonded surface atoms (bare In and bare N))", "what_changes": "the reaction", "here": "C₃H₈(g) → CH(CH₃)₂* + H*"}, {"series": "dissociative adsorption, as the face changes (reaction: C₃H₈(g) → CH(CH₃)₂* + H*; crystal: InN; cover of the other sites: none)", "what_changes": "the face", "here": "(11-20), at two bonded surface atoms (bare In and bare N)"}], "method": {"slab": "The slab has 5 atomic layers, and was built at the bulk's r²SCAN+rVV10 lattice constants. Its lowest layer is held, as is the underside's ending of H. The top's reconstruction and cover were chosen, and weren't tested against others. For this record DFT relaxed all but the 32 held atoms of the slab's 96 (In₄₀N₄₀H₁₆), in a periodic cell of 12.25 by 11.41 Å at 90° (1.40 nm²) that is 27.5 Å high.", "dft": "Plane-wave PAW DFT in our DFT code, with a cutoff of 510 eV (around which the plane waves fade out), a 2×2 mesh of k-points shifted from Γ by 0.5 and 0.5 of a step, Gaussian smearing of 0.02 eV and a dipole correction. Each gas is one molecule in a box, at the same cutoff. Structures were converged on r²SCAN+rVV10's own forces, to 0.03 eV/Å unless a doubt says otherwise, by our optimiser, in which a learned potential only chooses the next point. Each energy is then a single point with a search for lower electronic states, magnetic ones included. The values in HSE06-D3(BJ), rev-vdW-DF2 and RPBE are such single points on r²SCAN+rVV10's structures, and not those methods' own minima or saddles. RPBE has no dispersion term, so can put a state that dispersion binds, as it does a large adsorbed molecule, far too high. The values on a finer k-mesh are single points on the same structures. VASP 6.6.1 repeated r²SCAN+rVV10's single points, with its own PAW datasets and a cutoff of 600 eV.", "search": "Paths were searched with the potential PET-MAD (PET-MAD-S 1.6, learned from r²SCAN without spin), with D3(BJ) added. From 2 choices of reacting atoms it relaxed 303 poses with the bonds half made, tried to climb from 23 of them to saddles, and drove the bonds from 30 other starts, and found 34 paths, repeats included. The choices were of these sorts: CH(CH₃)₂ goes to the In atom and H to the N atom; CH(CH₃)₂ goes to the N atom and H to the In atom. One of the lowest paths was then tried in DFT. Each saddle has a negative curvature in DFT, and was followed down on both sides. A lower path, or another reaction altogether, may exist. Any barrier between the gas and the path's start wasn't searched for in DFT.", "zero_point_terms": "They are harmonic, from the vibrations of 17 atoms at and around the reacting bonds, with all the others held. Each is for r²SCAN+rVV10's own states, and needn't suit a method whose value is between others.", "warnings": "The optimiser's points go through the program's interface for dynamics, which can warn of a trajectory's energy whenever the search jumps to an unrelated structure. A real change of electronic state at a given structure shows against its single point, and is then listed as a doubt."}, "known_errors": ["This sort of step missed our check against measurements. Against 3 measured activation energies of hydrides' and HCl's sticking on Si(001) and Ge(001), with zero-point terms added and the lowest of our mechanisms for each, r²SCAN+rVV10 was off by 0.33 eV on average (98% of their mean size), and too low in each. On the same structures the error was 0.26 eV (77%) in HSE06-D3(BJ), 0.21 eV (62%) in rev-vdW-DF2, 0.19 eV (57%) in RPBE. An apparent activation energy of sticking is only a rough measure of the saddle's energy from the gas.", "In 94 random steps of this kind, a second search with two to four times the tries found a path more than 0.1 eV lower, or one with no barrier, in 6, where barriers averaged 1.0 eV. Six slower ones hadn't ended, and neither search can find a mechanism that wasn't among its routes.", "On our structures, mostly of non-metals, VASP's single points repeated 133 of r²SCAN+rVV10's barriers to 0.008 eV on average (1% of their mean size), and 159 reaction energies to 0.012 eV (1%). A finer k-mesh moved such values by under 0.01 eV on average (under 1%), and by 0.17 eV at most.", "Energies are electronic ones, extrapolated to no smearing, with no zero-point, thermal or entropy terms and no spin–orbit coupling. They hold for this slab and coverage, and the slab's size wasn't varied for this case."], "reacting_bonds": {"site_and_mechanism": "CH(CH₃)₂ goes to the In atom and H to the N atom", "bonds_to_form": ["C97–In10", "H106–N7"], "bonds_to_break": ["C97–H106"]}, "outcome": "One saddle was found on the path. After that the atoms had to be dragged into the product's bonding, and fell out of it when they were let go, so the path's end is no minimum.", "values": [{"quantity": "barrier, for a part of the step", "definition": "The energy of the saddle less that of the path's start.", "eV": {"r²SCAN+rVV10": 1.27, "HSE06-D3(BJ)": 1.34, "rev-vdW-DF2": 1.25, "RPBE": 1.47, "r²SCAN+rVV10 on a finer k-mesh": 1.27, "r²SCAN+rVV10 in VASP": 1.26}, "agreement": "The slab's 3 methods with dispersion span 0.09 eV, or 7% of r²SCAN+rVV10's value.", "zero_point_term_to_add_eV": {"r²SCAN+rVV10": -0.16}}, {"quantity": "saddle's energy from the gas, for a part of the step", "definition": "The energy of the saddle less that of the reactants apart. It's negative where the saddle lies below the gas's level.", "eV": {"r²SCAN+rVV10": 0.76, "HSE06-D3(BJ)": 0.78, "rev-vdW-DF2": 0.88, "RPBE": 1.71, "r²SCAN+rVV10 on a finer k-mesh": 0.76, "r²SCAN+rVV10 in VASP": 0.75}, "agreement": "The slab's 3 methods with dispersion agree on the sign, and span 0.12 eV, or 16% of r²SCAN+rVV10's value. RPBE, without dispersion, has the same sign as r²SCAN+rVV10.", "zero_point_term_to_add_eV": {"r²SCAN+rVV10": -0.14}}, {"quantity": "adsorption energy", "definition": "The energy of the path's start less that of the reactants apart. It's negative where the gas binds, before it reacts. Only places near the reacting sites were searched.", "eV": {"r²SCAN+rVV10": -0.51, "HSE06-D3(BJ)": -0.57, "rev-vdW-DF2": -0.38, "RPBE": 0.25, "r²SCAN+rVV10 on a finer k-mesh": -0.51, "r²SCAN+rVV10 in VASP": -0.51}, "agreement": "The slab's 3 methods with dispersion agree on the sign, and span 0.19 eV, or 37% of r²SCAN+rVV10's value. RPBE, without dispersion, has the opposite sign to r²SCAN+rVV10.", "zero_point_term_to_add_eV": {"r²SCAN+rVV10": 0.02}}, {"quantity": "reaction energy to the lowest product found", "definition": "The same equation's energy, to the lowest product of a separate search over sites and conformers, which a learned potential proposed and DFT relaxed. No path to that product was calculated. This case's series take this value. Its route or site, before it relaxed: CH(CH₃)₂ goes to the In atom and H to the N atom. In it N7 is bonded to H106, In5, In25 and In10; In10 is bonded to N12, C97, N24 and N7; C97 is bonded to H107, C102, C98 and In10; H106 is bonded to N7.", "eV": {"r²SCAN+rVV10": -1.08, "HSE06-D3(BJ)": -1.19, "rev-vdW-DF2": -0.93, "RPBE": -0.29, "r²SCAN+rVV10 on a finer k-mesh": -1.08, "r²SCAN+rVV10 in VASP": -1.08}, "agreement": "The slab's 3 methods with dispersion agree on the sign, and span 0.26 eV, or 24% of r²SCAN+rVV10's value. RPBE, without dispersion, has the same sign as r²SCAN+rVV10."}], "notes": ["Where two minima follow each other on the path, the saddle between them wasn't located. They can differ in conformation or in bonding.", "No rate is given, since the barrier or the vibrations that were calculated don't support one."], "states": {"about": "All of these are r²SCAN+rVV10's, unless a key names another method. An atom's number is its place in the cell, and a bonded neighbour is any atom within about 1.3 times the sum of the covalent radii, which at a saddle can be a mere contact. Energies count from the surface before the step, with any arriving gas far away. An imaginary wavenumber is from DFT's curvature along a direction that the optimiser's model gave, so its size is a lower limit. A slab's gap and edges are those of the whole thin slab at its k-points, surface states and underside included, so they aren't the material's own. Those points omit Γ, so they can overstate even the slab's gap, and serve only to compare states. Where a molecule has no bound empty level, its LUMO is a state of its box. The dipole is the whole cell's, and is positive where its positive end is on top.", "in_order": [{"state": "the surface before the step", "is": "a minimum", "bonded_neighbours_Å": {"N7": "In5 2.06, In10 2.08, In25 2.14", "In10": "N12 2.06, N7 2.08, N24 2.14"}, "bader_charges_e": {"N7": -1.43, "In10": 1.43}, "gap_eV": {"r²SCAN+rVV10": 1.49, "HSE06-D3(BJ)": 2.12}, "band_edges_from_the_vacuum_eV": {"r²SCAN+rVV10": {"highest_filled": -5.57, "lowest_empty": -4.07}, "HSE06-D3(BJ)": {"highest_filled": -5.9, "lowest_empty": -3.78}}, "dipole_e_Å": 0.39}, {"state": "the arriving gas", "is": "a molecule of C₃H₈", "lengths_Å": {"C97–H106": 1.09}, "bonded_neighbours_Å": {"C97": "H106 1.09, H107 1.09, C102 1.52, C98 1.52", "H106": "C97 1.09"}, "bader_charges_e": {"C97": 0.09, "H106": -0.03}, "homo_lumo_gap_eV": {"r²SCAN+rVV10": 7.92, "HSE06-D3(BJ)": 8.3}}, {"state": "the path's start", "is": "a minimum", "energy_eV": -0.51, "lengths_Å": {"C97–In10": 4.59, "H106–N7": 3.47, "C97–H106": 1.11}, "bonded_neighbours_Å": {"N7": "In5 2.06, In10 2.08, In25 2.14", "In10": "N12 2.06, N7 2.08, N24 2.14", "C97": "H107 1.10, H106 1.11, C98 1.52, C102 1.52", "H106": "C97 1.11"}, "bader_charges_e": {"N7": -1.43, "In10": 1.42, "C97": 0.05, "H106": -0.06, "sum over the atoms from the gas": -0.01}, "gap_eV": {"r²SCAN+rVV10": 1.51, "HSE06-D3(BJ)": 2.14}, "dipole_e_Å": 0.55}, {"state": "the saddle", "is": "a saddle", "energy_eV": 0.76, "lengths_Å": {"C97–In10": 3.67, "H106–N7": 1.33, "C97–H106": 1.47}, "angles_deg": {"H106–C97–In10": 35, "C97–H106–N7": 164}, "imaginary_wavenumber_per_cm": 1453, "bonded_neighbours_Å": {"N7": "H106 1.33, In5 2.12, In10 2.12, In25 2.18", "In10": "N12 2.04, N24 2.11, N7 2.12", "C97": "H107 1.10, C102 1.53, C98 1.55, In13 2.63", "H106": "N7 1.33"}, "bader_charges_e": {"N7": -1.43, "In10": 1.41, "C97": -0.3, "H106": 0.35, "sum over the atoms from the gas": -0.05}, "gap_eV": {"r²SCAN+rVV10": 1.21, "HSE06-D3(BJ)": 1.81}, "dipole_e_Å": 0.53, "other_bonds_since_the_reactants": "In13–C97 formed"}, {"state": "intermediate 1", "is": "a minimum", "energy_eV": -0.82, "lengths_Å": {"C97–In10": 4.46, "H106–N7": 1.02, "C97–H106": 3.38}, "bonded_neighbours_Å": {"N7": "H106 1.02, In5 2.14, In10 2.16, In25 2.22", "In10": "N12 2.03, N24 2.12, N7 2.16", "C97": "H107 1.10, C102 1.52, C98 1.53, In13 2.21", "H106": "N7 1.02"}, "bader_charges_e": {"N7": -1.41, "In10": 1.41, "C97": -0.25, "H106": 0.37, "sum over the atoms from the gas": -0.01}, "gap_eV": {"r²SCAN+rVV10": 1.18, "HSE06-D3(BJ)": 1.81}, "dipole_e_Å": 0.47, "other_bonds_since_the_reactants": "In13–C97 formed"}, {"state": "the path's end", "is": "no minimum, but the point to which the atoms were dragged", "energy_eV": 0.22, "lengths_Å": {"C97–In10": 2.69, "H106–N7": 1.02, "C97–H106": 2.47}, "other_bonds_since_the_reactants": "In10–H107 and In13–C97 formed"}]}, "structures": {"about": "Positions in Å of the reacting groups and the atoms that hold them, with the vacuum along +z. The slab is periodic in its plane, so two bonded atoms may be printed a cell apart. The minima and saddles are r²SCAN+rVV10's.", "the path's start": "In5 5.29 3.02 14.33; N7 5.06 5.06 14.55; In10 6.96 5.88 14.33; N12 7.18 7.92 14.55; In13 5.27 8.72 14.36; N24 8.16 5.05 12.76; In25 4.06 5.75 12.79; C97 3.62 7.95 16.71; C98 2.99 9.21 17.28; H99 3.46 10.11 16.86; H100 1.93 9.22 17.04; H101 3.10 9.24 18.37; C102 3.03 6.65 17.25; H103 3.47 5.79 16.75; H104 3.22 6.56 18.32; H105 1.95 6.65 17.10; H106 3.43 7.94 15.62; H107 4.71 7.95 16.89", "the saddle": "In5 5.28 3.08 14.34; N7 5.11 5.18 14.52; In10 7.09 5.92 14.30; N12 7.20 7.95 14.55; In13 5.18 8.54 14.52; N24 8.17 5.02 12.73; In25 4.05 5.77 12.71; C97 4.32 6.99 16.46; C98 3.66 8.34 16.85; H99 4.32 9.21 16.77; H100 2.76 8.52 16.27; H101 3.36 8.30 17.91; C102 3.35 5.89 16.90; H103 3.75 4.89 16.77; H104 3.06 6.03 17.95; H105 2.41 5.95 16.33; H106 4.69 6.17 15.30; H107 5.25 6.88 17.02"}, "run_times": ["relaxations with the learned potential PET-MAD and D3(BJ) (96 atoms): 22 s on 8 vCPUs (Intel Xeon).", "search for the step's paths with the learned potential PET-MAD and D3(BJ), 2 runs (107 atoms): 1,857 to 7,940 s each on 16 vCPUs (AMD EPYC, Intel Xeon).", "r²SCAN+rVV10 relaxation in our DFT code, with the learned potential PET-MAD choosing the steps, 10 runs (96 to 107 atoms): 101 to 398 s each on 16 vCPUs (AMD EPYC, Intel Xeon).", "r²SCAN+rVV10 single point in our DFT code, with a search for lower electronic states, 14 runs (96 to 107 atoms): 158 to 385 s each on 16 vCPUs (AMD EPYC, AMD EPYC 9755, Intel Xeon, Intel Xeon 6975P-C).", "r²SCAN+rVV10 relaxation of a molecule in our DFT code, with the learned potential PET-MAD choosing the steps (11 atoms): 15 s on 8 vCPUs (AMD EPYC).", "r²SCAN+rVV10 single point of a molecule in our DFT code, with a search for lower electronic states, 2 runs (11 atoms): 20 to 30 s each on 8 vCPUs (AMD EPYC).", "r²SCAN+rVV10 search for saddles and their ends in our DFT code, with the learned potential PET-MAD choosing the steps, 2 runs (107 atoms): 1,654 to 3,866 s each on 16 vCPUs (AMD EPYC, Intel Xeon).", "search for the lowest product with the learned potential PET-MAD and D3(BJ) (107 atoms): 399 s on 16 vCPUs (AMD EPYC).", "rev-vdW-DF2 single point of a molecule in our DFT code, with a search for lower electronic states (11 atoms): 13 s on 8 vCPUs (AMD EPYC).", "RPBE single point of a molecule in our DFT code, with a search for lower electronic states (11 atoms): 7 s on 8 vCPUs (AMD EPYC).", "HSE06-D3(BJ) single point of a molecule in our DFT code, with a search for lower electronic states (11 atoms): 15 s on 8 vCPUs (AMD EPYC).", "ωB97M-V single point of a molecule in our DFT code, with a search for lower electronic states (11 atoms): 43 s on 8 vCPUs (AMD EPYC).", "rev-vdW-DF2 single point in our DFT code, with a search for lower electronic states, 3 runs (96 to 107 atoms): 82 to 188 s each on 16 vCPUs (AMD EPYC, Intel Xeon 6975P-C).", "RPBE single point in our DFT code, with a search for lower electronic states, 3 runs (96 to 107 atoms): 100 to 303 s each on 16 vCPUs (Intel Xeon, Intel Xeon Platinum 8124M).", "HSE06-D3(BJ) single point in our DFT code, with a search for lower electronic states (96 atoms): 1,135 s on 16 vCPUs (Intel Xeon).", "ωB97M-V single point in our DFT code, with a search for lower electronic states (96 atoms): 2,922 s on 16 vCPUs (AMD EPYC).", "r²SCAN+rVV10 single point in our DFT code, with a search for lower electronic states, 3 runs (96 to 107 atoms): 274 to 453 s each on 32 vCPUs (AMD EPYC, AMD EPYC 9755, Intel Xeon).", "HSE06-D3(BJ) single point in our DFT code, with a search for lower electronic states, 2 runs (107 atoms): 24 to 25 s each on one H100.", "ωB97M-V single point in our DFT code, with a search for lower electronic states, 2 runs (107 atoms): 67 to 68 s each on one H100.", "r²SCAN+rVV10 force constants by finite differences in our DFT code, 6 runs (96 to 107 atoms): 1,081 to 4,534 s each on 16 vCPUs (AMD EPYC, AMD EPYC 9755, Intel Xeon).", "r²SCAN+rVV10 force constants by finite differences in our DFT code (11 atoms): 126 s on 8 vCPUs (AMD EPYC).", "rev-vdW-DF2 single points on 3 structures in our DFT code, with a search for lower electronic states (107 atoms): 629 s on 16 vCPUs (AMD EPYC 9755).", "RPBE single points on 3 structures in our DFT code, with a search for lower electronic states (107 atoms): 349 s on 16 vCPUs (Intel Xeon).", "HSE06-D3(BJ) single points on 3 structures in our DFT code, with a search for lower electronic states (107 atoms): 71 s on one H100.", "r²SCAN+rVV10 single points on 3 structures in our DFT code, with a search for lower electronic states (107 atoms): 861 s on 32 vCPUs (AMD EPYC)."]}